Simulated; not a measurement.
{"formula": "NiGa2Cl8", "space_group": "C2/c", "property": "band gap and magnetic moments under pressure", "method": {"name": "r²SCAN+U+rVV10 (U = 2.4 eV on Ni), from cells of slightly less and more volume with the shape and atoms relaxed, at 0 K", "program": "dft", "known_error": "In our tests of r²SCAN on nine mostly stiff crystals without moments, the gap's dE/d ln V was on average 1.0 eV from the measured one and its dE/dP 7 meV per GPa, though a soft crystal's error per GPa can be many times that, and those tests say nothing of a magnet's slopes."}, "notes": ["Its molecules, chains or layers are only weakly bound to one another, so the modulus, and any slope per GPa, is rough.", "The remaining notes are on the crystal's structure and ground state.", "In our tests on five chlorides and bromides, the gap in r²SCAN with a U was up to 1.5 eV too narrow.", "r²SCAN+U+rVV10 can choose the wrong magnetic order, or give one to a crystal that really has none."], "caution": "Some of these results are doubtful; see the notes after them.", "values": {"gap_slope_with_pressure_meV_per_GPa": -35.7, "gap_slope_with_log_volume_eV": 0.44, "least_direct_gap_slope_with_log_volume_eV": 0.22, "log_moment_slope_with_log_volume": 0.0, "hydrostatic_bulk_modulus_GPa": 12.3}, "structure": {"cell": {"a": 16.853, "b": 7.423, "c": 11.56, "beta": 131.81}, "sites": [["Ni", "4e", 0, -0.0078, 0.25], ["Ga", "8f", 0.0881, 0.2533, 0.5358], ["Cl", "8f", 0.0735, 0.223, 0.1963], ["Cl", "8f", 0.0866, 0.248, 0.725], ["Cl", "8f", 0.1557, 0.0057, 0.5227], ["Cl", "8f", 0.1654, 0.4938, 0.5565]], "relaxed_in": "r²SCAN+U+rVV10 (U = 2.4 eV on Ni)", "starting_structure": "a calculated one from the Materials Project"}, "ground_state": {"method": "r²SCAN+U+rVV10", "program": "dft", "energy_above_hull_meV_per_atom": 0, "band_gap_eV": 3.3, "magnetic_order": "antiferromagnetic", "kind_of_order_is_decided_in_this_method": false}, "notes_on_the_results": {"notes": ["With 2% less and more volume (steps of 0.02 in ln V), and the shape and atoms relaxed, in the same magnetic order, the pressure changes by +0.27 and −0.22 GPa, which is a bulk modulus of 12.3 GPa. Each 1% of volume changes a by 0.19%, b by 0.53% and c by 0.10%, and the angles too.", "The r²SCAN+U+rVV10 gap changes by −9 meV when squeezed and by +9 meV when stretched, so dE/d ln V is 0.44 eV and dE/dP is −35.7 meV per GPa.", "The least direct gap changes by −4 meV when squeezed and by +4 meV when stretched, so its dE/d ln V is 0.22 eV and its dE/dP is −18.1 meV per GPa.", "The integral of the spin density's size, which is 0.19 μB per atom, changes by 0.00% when squeezed and by 0.00% when stretched, so d ln m/d ln V is 0.00.", "A slope of under 1 eV in the volume is within the method's error, so even its sign is unsure.", "The remaining notes are on the crystal's structure and ground state.", "The magnetic order is undecided, since the lowest states are too close to rank with confidence."]}, "run_times": {"this_property": ["r²SCAN+U+rVV10 relaxation in a fixed cell, 9 runs (22 atoms, 75 k-points, spin-polarised): from 43 s (1 step) to 2.2 min (5 steps) on 16 vCPUs (AMD EPYC), summing to 11 min.", "r²SCAN+U+rVV10 single point with band energies, 3 runs (22 atoms, 75 k-points, spin-polarised): from 35 s (bands at 27 k-points) to 61 s (bands at 50 k-points) on 16 vCPUs (AMD EPYC), summing to 2.5 min.", "Together these used 3.7 vCPU-hours."]}}